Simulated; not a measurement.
{"formula": "TeSe2", "space_group": "R-3m", "property": "spin–orbit splittings at the band edges", "method": {"name": "r²SCAN with spin–orbit coupling", "program": "dft", "known_error": "In our tests on 11 semiconductors with no atom heavier than tellurium, r²SCAN's split-off energies were typically 5% under the measured ones (in Carrier and Wei, arXiv:cond-mat/0403409), while its gaps are usually too narrow, and its spin splittings have had only one test against measurement (Sakano et al., arXiv:1205.3005)."}, "notes": ["The bands, and so the gap, were made self-consistent with spin–orbit coupling, with no atom moved.", "The crystal has an inversion, which with time reversal keeps every level twofold, so no band's spins are split.", "Coordinates of k are in the reciprocal axes of the conventional cell.", "The remaining notes are on the crystal's structure and ground state.", "The ground state's two gaps alone don't show whether spin–orbit coupling has inverted the bands.", "With spin–orbit coupling a gap in r²SCAN+rVV10 is usually too narrow, unless the bands are inverted, so it needn't be nearer the real one than the gap without."], "caution": "Some of these results are doubtful; see the notes after them.", "values": {"r²SCAN_gap_without_the_coupling_eV": 0.24, "r²SCAN_gap_with_the_coupling_eV": 0.12, "valence_top_at": "zone-boundary point k = (0, 0, 1.5)", "conduction_bottom_at": "zone-boundary point k = (0, 0, 1.5)", "valence_spin_splitting_meV": 0, "valence_spin_splitting_coefficient_α_eV_Å": 0, "conduction_spin_splitting_meV": 0, "conduction_spin_splitting_coefficient_α_eV_Å": 0}, "structure": {"cell": {"a": 3.937, "c": 18.792}, "sites": [["Te", "3a", 0, 0, 0], ["Se", "6c", 0, 0, 0.2448]], "relaxed_in": "r²SCAN+rVV10", "starting_structure": "a calculated one from the Open Quantum Materials Database"}, "ground_state": {"method": "r²SCAN+rVV10", "program": "dft", "energy_above_hull_meV_per_atom": 19, "magnetic_order": "none"}, "notes_on_the_results": {"notes": ["In so narrow a gap the coupling may have inverted the bands, which this calculation doesn't check.", "Without the coupling, the conduction edge at the zone-boundary point k = (0, 0, 1.5) has three levels within 998 meV. With it, the second pair of levels there lies 957 meV higher than the first, and the third 1.35 eV higher. The closest fit to one threefold level has a split-off energy of 693 meV. That doesn't count as a value, since levels so far apart may be unrelated, and fit by chance.", "Without the coupling, the valence edge isn't a threefold level that lies clear of the other bands, so it gets no split-off energy.", "The remaining notes are on the crystal's structure and ground state.", "The crystal's relaxation began in space group C2/m with 3 atoms in the primitive cell, and ended within 0.03 Å of the higher symmetry of space group R-3m.", "The crystal lies 19 meV per atom above another structure of this formula, one from the Materials Project in space group C2, whose strongest bonds, judged by their lengths, form chains.", "In r²SCAN+rVV10, a gap as narrow as this crystal's is often half the real one, or less."]}, "run_times": {"this_property": ["r²SCAN single point, 2 runs (3 atoms): 5 s (108 k-points) and 6 s (500 k-points) on 4 vCPUs (AMD EPYC).", "r²SCAN single point with band energies, 4 runs (3 atoms, 256 k-points): from 5 s (bands at 31 k-points) to 8 s (bands at 156 k-points) on 4 vCPUs (AMD EPYC), summing to 23 s.", "r²SCAN+SOC single point with band energies (3 atoms, 196 k-points, with a search for the band edges over many further k-points): 11 s on 4 vCPUs (AMD EPYC).", "Together these used 3.0 vCPU-minutes."]}}